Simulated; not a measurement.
{"formula": "YPt2Si2", "space_group": "P4/nmm", "property": "surface energy and work function", "of": {"face": "(0 0 1)", "terminations": ["Y, with Pt at 1.21 Å beneath it as cut", "Si, with 2 Pt at 1.32 Å beneath it as cut"]}, "method": {"name": "r²SCAN on a slab", "program": "dft", "known_error": "In our r²SCAN tests, work functions were 0.2 eV too low on average and up to 0.7 (37 faces of 16 crystals), and five elements' mean surface energies within 21% of measurement; compounds' are untested."}, "notes": ["The surface stress is rough: in our test on one face of a metal, it went from 0.8 to 1.9 N/m with the mesh and the thickness.", "The cut breaks 23.0 Y–Pt (3.25 Å), 23.0 Y–Si (3.17 Å) and 5.7 Pt–Si (2.39 Å) bonds per nm², for the two new faces together.", "The slab's two sides differ, so its energy and stress are their means, and any pair of numbers is in the order of the terminations.", "The slab is bare and stoichiometric. A learned potential (PET-OMat) chose its cut and starting positions, from which r²SCAN relaxed it, with its middle held. A reconstruction may have been missed, and no other thickness was tried.", "The values leave out spin–orbit coupling."], "values": {"mean_surface_energy_J_per_m2": 1.75, "work_function_eV": [2.89, 4.57], "mean_tensile_surface_stress_averaged_over_directions_N_per_m": 0.0, "outer_atoms_move_out_from_slab_middle_A": [{"Y": -0.26}, {"Si": -0.19}]}, "structure": {"origin_choice": 2, "cell": {"a": 4.171, "c": 9.859}, "sites": [["Y", "2c", 0.25, 0.25, 0.2529], ["Pt", "2a", 0.75, 0.25, 0], ["Pt", "2c", 0.25, 0.25, 0.6243], ["Si", "2b", 0.75, 0.25, 0.5], ["Si", "2c", 0.25, 0.25, 0.8663]], "relaxed_in": "r²SCAN", "starting_structure": "a calculated one from the Materials Project", "slab": {"atoms": 20, "thickness_A": 19.7, "surface_cell": {"a": 4.17, "b": 4.17, "gamma": 90.0}}}, "ground_state": {"method": "r²SCAN", "program": "dft", "energy_above_hull_meV_per_atom": 0, "magnetic_order": "none"}, "notes_on_the_results": {"notes": ["Another cut of this face gives 1.91 J/m², as the mean of its two sides."]}, "run_times": {"this_property": ["The learned potential PET-OMat, first guess at the structure, which DFT may not use (10 atoms): 10 s on 4 vCPUs (Intel Xeon).", "The learned potential PET-OMat, screening and relaxations of candidate slabs, 3 runs (at most 112 atoms): from 30 s (1 face) to 2.8 min (13 faces) on 16 vCPUs, summing to 3.9 min.", "r²SCAN relaxation in a fixed cell, 4 runs (cell with vacuum): from 19 s (20 atoms, 81 k-points, 5 steps) to 68 s (50 atoms, 28 k-points, 7 steps) on 16 vCPUs (AMD EPYC), summing to 2.4 min.", "r²SCAN single point, 7 runs: from 10 s (10 atoms, 1,183 k-points) to 55 s (50 atoms, 50 k-points, cell with vacuum) on 16 vCPUs (AMD EPYC), summing to 2.9 min.", "Together these used 2.5 vCPU-hours.", "These runs were for 4 cuts of its faces together."]}}